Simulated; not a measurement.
{"material": "Al₀.₄₃₇₅Ga₀.₅₆₂₅N/Al₀.₃₁₂₅Ga₀.₆₈₇₅N on GaN(0001)", "family": "junctions of wurtzite nitrides and oxides", "design": {"substrate": "GaN", "face": "0001", "first": "Al0.4375Ga0.5625N", "second": "Al0.3125Ga0.6875N"}, "junction": "Al₀.₄₃₇₅Ga₀.₅₆₂₅N/Al₀.₃₁₂₅Ga₀.₆₈₇₅N on GaN(0001)", "substrate": "GaN", "face": "0001", "method": "VASP. Each layer is strained to the substrate's lattice and relaxed in r²SCAN+rVV10. Its band edges are HSE06's, plus the shift that spin–orbit coupling gives the valence edge in r²SCAN. A superlattice of the two, relaxed in r²SCAN, lines them up. An alloy's conduction edge is the centre of its lowest unfolded valley.", "check_against_measurements": {"summary": "Against ten measured wurtzite junctions, all with GaN or ZnO as one side, changes in the barrier for holes were worse than predicting none. That comes from ScAlN on GaN, which missed a second-hand value (Jin et al., 2020, as quoted by Lonergan et al., 2026) by 0.79 eV. Our DFT code gives the same barrier within 0.01, and the cause is unchecked. Scandium was left out of these rules after that was seen. The other nine missed by 0.07 on average, where their measured barriers average only 0.11 and none is over 0.25, so they miss the bar too. Of four barriers for electrons, two came out at about half the measured value, and one at over twice it. Larger barriers are unchecked, and the gaps weren't scored.", "properties": {"barrier for electrons": {"bar": "missed, with only four measured junctions against the six needed, which were 0.18 eV off on barriers that average 0.33", "least_change_taken_as_resolved": "0.35 eV"}, "barrier for holes": {"bar": "missed, with an error in a change of 0.25 eV, or 0.09 without one junction with scandium, where predicting no change has 0.17 and the bar is half of that", "least_change_taken_as_resolved": "0.35 eV"}}, "failed": {"barrier for holes, counting one junction with scandium, which was then left out of the family": "an error in a change of 0.25 eV, against a bar of 0.09 and 0.17 for predicting no change"}}, "limits": "The atoms are at rest and the interfaces abrupt. Each layer is taken as coherent and uniform, whether or not it could be grown so. This method's gaps are mostly too small, by up to about 0.3 eV in cubic III–V compounds, 0.5 in cubic II–VI ones and 0.9 in ZnO, so it can close a narrow gap that is really open. On this polar face the layers' polarisation gives them fields. The barriers are the steps at the interfaces, without those. An alloy's small cell can split its top valence bands without any strain, which lifts its valence edge. The small cell also mixes the valleys, so the conduction edge can lie 0.3 eV above the cell's lowest level, and is then uncertain by about 0.1. The line-up is the mean over two cuts of the alloy's cell, of which the first is shown.", "definition": "A barrier is the step in energy that a carrier meets in passing from the first layer into the second, as the mean of the superlattice's two interfaces. For electrons it is the second layer's conduction edge less the first's, and for holes the first layer's valence edge less the second's.", "barriers_eV": {"HSE06": {"electrons": -0.151, "holes": -0.054}, "HSE06 with spin–orbit coupling": {"electrons": -0.151, "holes": -0.056}}, "alignment_as_calculated": "of type I, with both carriers in the second layer, though its smaller barrier is near enough to zero for the method's error to change the type", "fields_along_0001_in_the_superlattices_layers_MV_per_cm": [0.5, -1.0], "first_layer": {"material": "Al0.4375Ga0.5625N", "cell": "one special quasirandom structure of 32 atoms", "unstrained_a_by_Vegards_law_A": 3.147, "mean_strain_in_plane_percent": 1.11, "strain_along_growth_axis_percent": -0.41, "mean_tensile_stress_in_plane_GPa": 5.3, "mean_bond_lengths_A": {"Al–N": 1.905, "Ga–N": 1.956}, "band_gap_eV": {"HSE06": 4.002, "HSE06 with spin–orbit coupling": 4.003}, "HSE06_valleys_above_conduction_edge_eV": {"Γ": [0.0], "U": [1.68, 1.68, 1.68], "M": [2.38, 2.34, 2.36], "K": [2.34]}, "r2SCAN_splitting_of_top_two_valence_bands_by_strain_and_the_cells_low_symmetry_eV": 0.102, "structure_before_relaxing": {"cell_A": [[6.364, 0.0, 0.0], [-3.182, 5.511, 0.0], [0.0, 0.0, 10.111]], "symbols": ["Al", "N", "Al", "N", "Ga", "N", "Ga", "N", "Al", "N", "Al", "N", "Ga", "N", "Ga", "N", "Ga", "N", "Ga", "N", "Al", "N", "Ga", "N", "Ga", "N", "Al", "N", "Ga", "N", "Al", "N"], "positions_A": [[0.0, 1.837, 1.264], [0.0, 1.837, 3.16], [1.591, 0.919, 3.792], [1.591, 0.919, 0.632], [0.0, 1.837, 6.319], [0.0, 1.837, 8.215], [1.591, 0.919, 8.847], [1.591, 0.919, 5.687], [-1.591, 4.593, 1.264], [-1.591, 4.593, 3.16], [0.0, 3.674, 3.792], [0.0, 3.674, 0.632], [-1.591, 4.593, 6.319], [-1.591, 4.593, 8.215], [0.0, 3.674, 8.847], [0.0, 3.674, 5.687], [3.182, 1.837, 1.264], [3.182, 1.837, 3.16], [4.773, 0.919, 3.792], [4.773, 0.919, 0.632], [3.182, 1.837, 6.319], [3.182, 1.837, 8.215], [4.773, 0.919, 8.847], [4.773, 0.919, 5.687], [1.591, 4.593, 1.264], [1.591, 4.593, 3.16], [3.182, 3.674, 3.792], [3.182, 3.674, 0.632], [1.591, 4.593, 6.319], [1.591, 4.593, 8.215], [3.182, 3.674, 8.847], [3.182, 3.674, 5.687]]}, "structure_after_relaxing": {"cell_A": [[6.364, 0.0, 0.0], [-3.182, 5.511, 0.0], [0.0, 0.0, 10.137]], "symbols": ["Al", "N", "Al", "N", "Ga", "N", "Ga", "N", "Al", "N", "Al", "N", "Ga", "N", "Ga", "N", "Ga", "N", "Ga", "N", "Al", "N", "Ga", "N", "Ga", "N", "Al", "N", "Ga", "N", "Al", "N"], "positions_A": [[0.004, 1.837, 1.272], [0.036, 1.854, 3.171], [1.59, 0.916, 3.771], [1.558, 0.897, 0.693], [0.008, 1.84, 6.3], [0.004, 1.841, 8.246], [1.594, 0.918, 8.867], [1.627, 0.935, 5.672], [-1.596, 4.592, 1.271], [-1.597, 4.593, 3.182], [-0.005, 3.673, 3.758], [-0.037, 3.655, 0.704], [-1.592, 4.592, 6.301], [-1.624, 4.574, 8.258], [-0.006, 3.675, 8.879], [-0.002, 3.676, 5.651], [3.18, 1.845, 1.264], [3.147, 1.861, 3.213], [4.774, 0.922, 3.787], [4.807, 0.941, 0.676], [3.174, 1.842, 6.308], [3.175, 1.878, 8.216], [4.767, 0.924, 8.853], [4.738, 0.937, 5.739], [1.601, 4.588, 1.263], [1.597, 4.553, 3.218], [3.188, 3.675, 3.786], [3.222, 3.694, 0.616], [1.592, 4.583, 6.311], [1.621, 4.569, 8.273], [3.185, 3.67, 8.855], [3.184, 3.634, 5.678]]}}, "second_layer": {"material": "Al0.3125Ga0.6875N", "cell": "one special quasirandom structure of 32 atoms", "unstrained_a_by_Vegards_law_A": 3.157, "mean_strain_in_plane_percent": 0.79, "strain_along_growth_axis_percent": -0.25, "mean_tensile_stress_in_plane_GPa": 3.8, "mean_bond_lengths_A": {"Al–N": 1.904, "Ga–N": 1.953}, "band_gap_eV": {"HSE06": 3.796, "HSE06 with spin–orbit coupling": 3.795}, "HSE06_valleys_above_conduction_edge_eV": {"Γ": [0.0], "U": [1.82, 1.82, 1.81], "K": [2.54], "M": [2.58, 2.58, 2.59]}, "r2SCAN_splitting_of_top_two_valence_bands_by_strain_and_the_cells_low_symmetry_eV": 0.028, "structure_before_relaxing": {"cell_A": [[6.364, 0.0, 0.0], [-3.182, 5.511, 0.0], [0.0, 0.0, 10.182]], "symbols": ["Al", "N", "Ga", "N", "Al", "N", "Ga", "N", "Al", "N", "Ga", "N", "Ga", "N", "Ga", "N", "Ga", "N", "Al", "N", "Ga", "N", "Ga", "N", "Al", "N", "Ga", "N", "Ga", "N", "Ga", "N"], "positions_A": [[0.0, 1.837, 1.273], [0.0, 1.837, 3.182], [1.591, 0.919, 3.818], [1.591, 0.919, 0.636], [0.0, 1.837, 6.364], [0.0, 1.837, 8.273], [1.591, 0.919, 8.909], [1.591, 0.919, 5.727], [-1.591, 4.593, 1.273], [-1.591, 4.593, 3.182], [0.0, 3.674, 3.818], [0.0, 3.674, 0.636], [-1.591, 4.593, 6.364], [-1.591, 4.593, 8.273], [0.0, 3.674, 8.909], [0.0, 3.674, 5.727], [3.182, 1.837, 1.273], [3.182, 1.837, 3.182], [4.773, 0.919, 3.818], [4.773, 0.919, 0.636], [3.182, 1.837, 6.364], [3.182, 1.837, 8.273], [4.773, 0.919, 8.909], [4.773, 0.919, 5.727], [1.591, 4.593, 1.273], [1.591, 4.593, 3.182], [3.182, 3.674, 3.818], [3.182, 3.674, 0.636], [1.591, 4.593, 6.364], [1.591, 4.593, 8.273], [3.182, 3.674, 8.909], [3.182, 3.674, 5.727]]}, "structure_after_relaxing": {"cell_A": [[6.364, 0.0, 0.0], [-3.182, 5.511, 0.0], [0.0, 0.0, 10.204]], "symbols": ["Al", "N", "Ga", "N", "Al", "N", "Ga", "N", "Al", "N", "Ga", "N", "Ga", "N", "Ga", "N", "Ga", "N", "Al", "N", "Ga", "N", "Ga", "N", "Al", "N", "Ga", "N", "Ga", "N", "Ga", "N"], "positions_A": [[-0.003, 1.836, 1.273], [-0.037, 1.817, 3.164], [1.582, 0.918, 3.806], [1.553, 0.902, 0.685], [-0.005, 1.835, 6.351], [-0.003, 1.839, 8.25], [1.581, 0.923, 8.928], [1.556, 0.937, 5.763], [-1.589, 4.593, 1.259], [-1.589, 4.595, 3.149], [-0.0, 3.672, 3.796], [0.002, 3.67, 0.707], [-1.587, 4.592, 6.366], [-1.588, 4.591, 8.317], [0.002, 3.665, 8.939], [0.001, 3.634, 5.753], [3.185, 1.833, 1.273], [3.216, 1.814, 3.225], [4.781, 0.917, 3.802], [4.812, 0.899, 0.68], [3.189, 1.832, 6.354], [3.184, 1.836, 8.313], [4.782, 0.921, 8.93], [4.812, 0.937, 5.706], [1.589, 4.596, 1.271], [1.587, 4.636, 3.169], [3.181, 3.681, 3.795], [3.179, 3.713, 0.695], [1.589, 4.599, 6.356], [1.588, 4.593, 8.307], [3.18, 3.676, 8.939], [3.183, 3.677, 5.742]]}}, "superlattice_before_relaxing": {"cell_A": [[6.364, 0.0, 0.0], [-3.182, 5.511, 0.0], [0.0, 0.0, 30.511]], "symbols": ["Al", "N", "Al", "N", "Ga", "N", "Ga", "N", "Al", "N", "Al", "N", "Ga", "N", "Ga", "N", "Ga", "N", "Ga", "N", "Al", "N", "Ga", "N", "Ga", "N", "Al", "N", "Ga", "N", "Al", "N", "Al", "N", "Al", "N", "Al", "N", "Al", "N", "Ga", "N", "Ga", "N", "Ga", "N", "Al", "N", "Al", "N", "Ga", "N", "Al", "N", "Ga", "N", "Al", "N", "Ga", "N", "Ga", "N", "Ga", "N", "Ga", "N", "Al", "N", "Ga", "N", "Ga", "N", "Al", "N", "Ga", "N", "Ga", "N", "Ga", "N", "Al", "N", "Ga", "N", "Al", "N", "Ga", "N", "Ga", "N", "Al", "N", "Al", "N", "Ga", "N"], "positions_A": [[0.004, 1.837, 1.272], [0.036, 1.854, 3.171], [1.59, 0.916, 3.771], [1.558, 0.897, 0.693], [0.008, 1.84, 6.3], [0.004, 1.841, 8.246], [1.594, 0.918, 8.867], [1.627, 0.935, 5.672], [-1.596, 4.592, 1.271], [-1.597, 4.593, 3.182], [-0.005, 3.673, 3.758], [-0.037, 3.655, 0.704], [-1.592, 4.592, 6.301], [-1.624, 4.574, 8.258], [-0.006, 3.675, 8.879], [-0.002, 3.676, 5.651], [3.18, 1.845, 1.264], [3.147, 1.861, 3.213], [4.774, 0.922, 3.787], [4.807, 0.941, 0.676], [3.174, 1.842, 6.308], [3.175, 1.878, 8.216], [4.767, 0.924, 8.853], [4.738, 0.937, 5.739], [1.601, 4.588, 1.263], [1.597, 4.553, 3.218], [3.188, 3.675, 3.786], [3.222, 3.694, 0.616], [1.592, 4.583, 6.311], [1.621, 4.569, 8.273], [3.185, 3.67, 8.855], [3.184, 3.634, 5.678], [0.004, 1.837, 11.409], [0.036, 1.854, 13.307], [1.59, 0.916, 13.907], [1.558, 0.897, 10.829], [-1.596, 4.592, 11.408], [-1.597, 4.593, 13.318], [-0.005, 3.673, 13.894], [-0.037, 3.655, 10.84], [3.18, 1.845, 11.401], [3.147, 1.861, 13.349], [4.774, 0.922, 13.923], [4.807, 0.941, 10.812], [1.601, 4.588, 11.399], [1.597, 4.553, 13.354], [3.188, 3.675, 13.922], [3.222, 3.694, 10.752], [-0.003, 1.836, 16.477], [-0.037, 1.817, 18.369], [1.582, 0.918, 19.011], [1.553, 0.902, 15.89], [-0.005, 1.835, 21.556], [-0.003, 1.839, 23.454], [1.581, 0.923, 24.133], [1.556, 0.937, 20.967], [-1.589, 4.593, 16.464], [-1.589, 4.595, 18.354], [-0.0, 3.672, 19.0], [0.002, 3.67, 15.912], [-1.587, 4.592, 21.571], [-1.588, 4.591, 23.521], [0.002, 3.665, 24.144], [0.001, 3.634, 20.958], [3.185, 1.833, 16.477], [3.216, 1.814, 18.43], [4.781, 0.917, 19.007], [4.812, 0.899, 15.885], [3.189, 1.832, 21.559], [3.184, 1.836, 23.517], [4.782, 0.921, 24.135], [4.812, 0.937, 20.911], [1.589, 4.596, 16.476], [1.587, 4.636, 18.374], [3.181, 3.681, 19.0], [3.179, 3.713, 15.9], [1.589, 4.599, 21.56], [1.588, 4.593, 23.512], [3.18, 3.676, 24.144], [3.183, 3.677, 20.947], [-0.003, 1.836, 26.682], [-0.037, 1.817, 28.573], [1.582, 0.918, 29.215], [1.553, 0.902, 26.094], [-1.589, 4.593, 26.668], [-1.589, 4.595, 28.558], [-0.0, 3.672, 29.204], [0.002, 3.67, 26.116], [3.185, 1.833, 26.682], [3.216, 1.814, 28.634], [4.781, 0.917, 29.211], [4.812, 0.899, 26.089], [1.589, 4.596, 26.68], [1.587, 4.636, 28.578], [3.181, 3.681, 29.204], [3.179, 3.713, 26.104]]}, "superlattice_after_relaxing": {"cell_A": [[6.364, 0.0, 0.0], [-3.182, 5.511, 0.0], [0.0, 0.0, 30.511]], "symbols": ["Al", "N", "Al", "N", "Ga", "N", "Ga", "N", "Al", "N", "Al", "N", "Ga", "N", "Ga", "N", "Ga", "N", "Ga", "N", "Al", "N", "Ga", "N", "Ga", "N", "Al", "N", "Ga", "N", "Al", "N", "Al", "N", "Al", "N", "Al", "N", "Al", "N", "Ga", "N", "Ga", "N", "Ga", "N", "Al", "N", "Al", "N", "Ga", "N", "Al", "N", "Ga", "N", "Al", "N", "Ga", "N", "Ga", "N", "Ga", "N", "Ga", "N", "Al", "N", "Ga", "N", "Ga", "N", "Al", "N", "Ga", "N", "Ga", "N", "Ga", "N", "Al", "N", "Ga", "N", "Al", "N", "Ga", "N", "Ga", "N", "Al", "N", "Al", "N", "Ga", "N"], "positions_A": [[-0.0, 1.836, 1.258], [0.034, 1.855, 3.164], [1.591, 0.917, 3.768], [1.553, 0.894, 0.683], [0.009, 1.84, 6.31], [0.004, 1.84, 8.26], [1.594, 0.918, 8.884], [1.628, 0.937, 5.674], [-1.589, 4.595, 1.274], [-1.592, 4.594, 3.183], [-0.004, 3.673, 3.762], [-0.037, 3.655, 0.681], [-1.593, 4.593, 6.305], [-1.626, 4.575, 8.267], [-0.007, 3.677, 8.891], [-0.001, 3.675, 5.657], [3.187, 1.835, 1.249], [3.151, 1.857, 3.204], [4.775, 0.923, 3.793], [4.814, 0.938, 0.615], [3.174, 1.843, 6.314], [3.175, 1.88, 8.228], [4.766, 0.924, 8.872], [4.738, 0.938, 5.747], [1.592, 4.597, 1.259], [1.594, 4.557, 3.216], [3.189, 3.674, 3.777], [3.221, 3.7, 0.661], [1.594, 4.583, 6.319], [1.622, 4.57, 8.287], [3.185, 3.671, 8.872], [3.184, 3.633, 5.676], [0.005, 1.841, 11.431], [0.037, 1.861, 13.329], [1.583, 0.915, 13.936], [1.558, 0.897, 10.853], [-1.595, 4.59, 11.432], [-1.593, 4.59, 13.347], [-0.004, 3.671, 13.941], [-0.038, 3.656, 10.855], [3.179, 1.847, 11.433], [3.146, 1.862, 13.391], [4.782, 0.92, 13.948], [4.806, 0.941, 10.837], [1.597, 4.586, 11.422], [1.593, 4.548, 13.379], [3.187, 3.681, 13.955], [3.222, 3.694, 10.774], [0.003, 1.84, 16.446], [-0.033, 1.819, 18.344], [1.581, 0.917, 18.99], [1.552, 0.898, 15.836], [-0.005, 1.835, 21.542], [-0.004, 1.838, 23.447], [1.581, 0.923, 24.129], [1.555, 0.937, 20.953], [-1.589, 4.594, 16.431], [-1.588, 4.595, 18.327], [-0.0, 3.671, 18.979], [-0.001, 3.672, 15.853], [-1.587, 4.592, 21.559], [-1.589, 4.591, 23.517], [0.002, 3.664, 24.138], [0.0, 3.634, 20.944], [3.176, 1.836, 16.453], [3.213, 1.815, 18.409], [4.782, 0.916, 18.978], [4.809, 0.899, 15.892], [3.191, 1.832, 21.543], [3.184, 1.835, 23.51], [4.782, 0.92, 24.133], [4.813, 0.938, 20.89], [1.588, 4.589, 16.448], [1.588, 4.631, 18.351], [3.182, 3.681, 18.979], [3.181, 3.716, 15.85], [1.589, 4.6, 21.544], [1.588, 4.594, 23.504], [3.179, 3.675, 24.139], [3.184, 3.677, 20.932], [-0.002, 1.837, 26.687], [-0.036, 1.817, 28.587], [1.581, 0.912, 29.228], [1.552, 0.903, 26.097], [-1.589, 4.592, 26.667], [-1.588, 4.594, 28.558], [-0.005, 3.673, 29.22], [0.003, 3.669, 26.117], [3.183, 1.833, 26.689], [3.214, 1.814, 28.649], [4.782, 0.916, 29.221], [4.811, 0.898, 26.096], [1.588, 4.594, 26.686], [1.586, 4.633, 28.592], [3.185, 3.683, 29.218], [3.178, 3.712, 26.106]]}, "run_times": ["r²SCAN+rVV10 relaxation of a strained layer in VASP, 2 runs (32 atoms): 610 to 1,260 s each on 16 vCPUs (AMD EPYC, Intel Xeon).", "r²SCAN and HSE06 levels of a strained layer in VASP, 2 runs (32 atoms): 1,461 to 2,213 s each on 16 vCPUs (AMD EPYC).", "r²SCAN levels of a strained layer, without and with spin–orbit coupling, in VASP, 2 runs (32 atoms): 455 to 656 s each on 16 vCPUs (AMD EPYC, Intel Xeon).", "r²SCAN relaxation of the superlattice in VASP, 2 runs (96 atoms): 841 to 1,597 s each on 60 vCPUs (AMD EPYC)."]}